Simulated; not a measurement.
{"material": "amorphous Al₀.₉Ga₀.₁O₁.₀₉N₀.₂₇ on GaN", "family": "amorphous insulators on GaN and silicon carbide", "design": {"channel": "GaN", "host": "Al", "guest": "Ga", "share": 0.1, "nitrogen": 0.2}, "what": "band alignment of amorphous Al₀.₉Ga₀.₁O₁.₀₉N₀.₂₇ on GaN(0001)", "method": "The line-up is the mean of 10 stacks in r²SCAN, and the insulator's edges are the median of 6 vibrating cells in dielectric-dependent PBE0. All were quenched with the learned potential PET-MAD. The channel's edges are HSE06's, with spin–orbit coupling. The code is our DFT code, but for the channel's lattice and spin–orbit shift and the permittivity, which are VASP's. The interfaces are abrupt, with no interlayer. A stack has a gap if r²SCAN gives it over 0.3 eV at its one k-point. The others are averaged in, and the barriers are unsound if they are the majority. The optical permittivity is from r²SCAN in VASP.", "check_against_measurements": {"summary": "Barriers for holes were compared with 18 photoemission values from three groups, mostly of simple oxides on GaN. A change of insulator within one group's values was 0.63 eV off, against 1.03 eV for predicting no change, but among the metal oxides alone it was hardly better than predicting no change. Barriers for electrons failed the same check (1.6 eV off, no better than no change), and oxynitrides, the interface's own dipole and the other properties are unchecked.", "properties": {"barrier for holes": {"bar": "missed, with an error in a change of 0.63 eV, where 0.5 was allowed and predicting no change gives 1.03", "least_change_taken_as_resolved": "0.65 eV"}}, "failed": {"barrier for electrons": "an error in a change of 1.63 eV, against a bar of 0.50 and 1.60 for predicting no change"}}, "known_limit": "Against 12 measured cases on GaN and SiC, ten of this method's conduction edges were within about 0.8 eV, as often high as low. MgO's was about 3 eV too low, and that of an oxide of Al and Ti 1.5 eV too high. So a change in the barrier for electrons between insulators was no better than predicting none.", "caveats": ["By our own rule, a cell is partly crystallised if its cations' strongest Bragg peak is over half a perfect crystal's. Glassy ones have 0.15 to 0.4 of it, and some lie between.", "The hybrid's gaps of these glasses can miss those of real films by about 2 eV either way. Silica's is 9.9 eV against a measured 8.9 (Afanas'ev and Stesmans, 2000), and MgO's barriers on GaN are 2.3 eV for holes and 0.1 for electrons, against a measured 1.2 and 2.8 (Supardan and colleagues, 2019)."], "against_photoemission": "This very pair wasn't compared. In the check's Al₂O₃ on GaN, the insulator's conduction edge over the channel's valence edge is 0.13 eV above the median of 3 series of measurements (whose values span 0.8 eV), and the barrier for holes is within 0.1 eV of the median of 2 series of measurements (whose values span 0.8 eV). Nitrogen moves the valence edge, and this design may miss by another amount.", "percent_of_stacks_with_a_gap": 70.0, "channel_gap_ev": 3.154, "values": {"electron_barrier_ev": 1.949, "hole_barrier_ev": 0.648, "insulator_gap_ev": 5.751}, "standard_errors_of_sampling": {"electron_barrier_ev": 0.19, "hole_barrier_ev": 0.209, "insulator_gap_ev": 0.153}, "partly_crystallised_but_counted_with_the_rest": {"stacks": "0 of 10", "cells_of_the_glass": "0 of 6"}, "definitions": "The barrier for holes is the channel's valence edge less the insulator's, and that for electrons is the insulator's conduction edge less the channel's. By our own rule, the glass's valence edge passes over one filled level for every 20 anions, which in oxides usually puts it 0.2 to 0.7 eV under the highest, and with nitrogen can put it further. Its conduction edge passes over up to as many empty levels that are spread over fewer than ten atoms.", "run_times": ["r²SCAN and HSE06 on the channel's crystal in our DFT code (4 atoms): 11 s on 16 vCPUs (Intel Xeon).", "melt, quench and vibrations of the glass with PET-MAD, 6 runs (123 atoms): 2,858 to 3,251 s each on 4 vCPUs (AMD EPYC).", "r²SCAN relaxation of the glass in our DFT code, 6 runs (123 atoms): 129 to 983 s each on 16 vCPUs (Intel Xeon).", "levels of the glass in our DFT code, once with HSE06 and twice with dielectric-dependent PBE0, 6 runs (123 atoms): 217 to 362 s each on 16 vCPUs (Intel Xeon).", "melt and quench of the insulator on the channel with PET-MAD, 10 runs (311 atoms): 717 to 1,972 s each on 16 vCPUs (AMD EPYC, Intel Xeon).", "r²SCAN relaxation of the stack in our DFT code, 10 runs (401 atoms): 360 to 924 s each on 16 vCPUs (Intel Xeon)."]}